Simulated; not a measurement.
{"material": "Rh₂Ge on Cd₂SeTe(110)", "family": "semiconductors under one contact", "design": {"semiconductor": "Cd2SeTe", "face": "(110)", "contact": "Rh2Ge"}, "name": "Rh₂Ge on Cd₂SeTe(110)", "semiconductor": "Cd2SeTe", "semiconductor_face": "(110)", "contact": "Rh2Ge", "contact_structure": "Co₂Si type", "contact_space_group": "Pnma", "spin": "none, so any magnetic order is left out", "terminating_element": null, "segregated_element": null, "method": "Periodic cells of alternating semiconductor and contact, each with two interfaces and its own orientation of the contact, which takes the strain. The learned potential PET-MAD chose each cell's endings and arrangement. Our DFT code then relaxed all but the semiconductor's middle in r²SCAN (PAW, 480 eV). A barrier joins r²SCAN's Fermi level to the bulk's HSE06 band edges through the electrostatic potential in that middle, with spin–orbit coupling in the valence edge. It and the interface energy are means of the cell's two interfaces. The interface energy is against the bulk semiconductor and the strained contact, whose strain energy is the learned potential's, at the chemical potentials given, which are in the middle of any range that is left free, and against the pure element for any added atoms. That with no reservoir has each cell at the potentials that favour it least, of those that the two crystals allow with the difference between the two mixed elements held as given. A relaxation has settled once its forces are under 0.12 eV/Å and the next step promises under 0.03 eV, or once they are under 0.35 eV/Å and two steps have gained under 0.03 eV.", "check_against_measurements": {"summary": "The calculated electron barriers were compared with 84 published values, for cleanly laid metals and a few silicides on 16 semiconductors, and their difference between two semiconductors under one contact was 0.42 eV off (root mean square), or 0.38 eV without two partly finished cases. Diamond, SiC, GaN and ZnO were then set aside, as their barriers had been 0.6 to 1.2 eV off in separate checks of changing the contact, and on the other eleven it was 0.30 eV off, against 0.58 eV for predicting none, with barriers that were 0.16 eV too low on average, and nearly 0.4 eV on ZnS, ZnTe and CdTe. The difference between two contacts on one III–V crystal was worse than predicting none, and so was that between two nitrides or other such compounds on Si or Ge. On Ge, counting a later comparison, six of the seven contacts that were calculated under 0.35 eV measure 0.49 to 0.60. The ordered alloys, InAs, GaSb, AlSb, AlP, BP, BAs, BeTe, CdSe, the polar faces of CdS, compound contacts on any of these but Si and Ge, hole barriers, interface energies and the effect of changing the face are unchecked.", "properties": {"electron barrier": {"bar": "missed, with an error in a change of 0.42 eV, against a bar of 0.40 and 1.50 for predicting no change, once two partly finished cases are counted", "least_change_taken_as_resolved": "0.45 eV"}}, "failed": {"a barrier's change between two contacts on one III–V crystal": "an error in a change of 0.22 eV, against a bar of 0.40 and 0.17 for predicting no change", "a barrier's change between two nitrides or other such compounds on Si or Ge": "an error in a change of 0.36 eV, against a bar of 0.40 and 0.26 for predicting no change"}}, "notes": ["every interface is clean and at 0 K; the search lets the outer 3 to 4 Å of each crystal mix, which for a reactive metal can take up most or all of the contact, as that may be only 11 Å thick", "the search is short and can miss the lowest arrangement, and the barriers have no image lowering or band bending", "the k-mesh is shifted to leave out the zone's centre, so states at a band's very edge aren't sampled; a negative barrier means that the Fermi level lies in the band, and its size is rough", "VASP supplied the band edges' small steps from the k-mesh to the true extrema, and the spin–orbit shift", "the two mixed elements' chemical potentials differ as the energies of formation of CdSe and CdTe do, or as nearly as the contact allows", "Cd₂SeTe is an ordered crystal, which stands for the alloy with equal parts", "a parent compound's calculated gap is 0.2 to 0.4 eV too narrow, so this crystal's is probably narrower than the real alloy's"], "caution": "Some of these results are doubtful; see the notes after them.", "electron_barrier_eV": -0.03, "hole_barrier_eV": 1.12, "hse06_band_gap_eV": 1.1, "interface_energy_J_per_m2": 1.03, "interface_energy_with_no_reservoir_J_per_m2": 1.11, "values_are": "means over the cells", "cells_without_a_result": 0, "barrier_standard_error_eV": 0.21, "barrier_standard_error_is": "from these cells' scatter", "chemical_potentials_against_the_elements_eV": {"Cd": -0.55, "Se": -0.95, "Te": -0.55, "Rh": -0.35, "Ge": -0.7}, "cells": [{"contact_face": "(001)", "contact_strains_percent": [0.2, -3.2], "area_angstrom2": 85.4, "formula": "Cd39Ge36Rh72Se18Te23", "electron_barrier_eV": 0.18, "hole_barrier_eV": 0.91, "interface_energy_J_per_m2": 0.95, "rough_electron_barriers_at_the_semiconductors_upper_and_lower_faces_from_the_field_in_its_middle_eV": [0.47, -0.11], "k_mesh": [4, 2, 1], "largest_force_eV_per_angstrom": 0.097, "relaxation_settled": true, "thickest_mixed_layer_angstrom": 0.0, "contact_atoms": 108, "contact_atoms_over_3.6_angstrom_from_the_semiconductors": 78, "structure_from_the_learned_potential": {"lattice_angstrom": [[4.501, 6.324, 0.0], [-9.002, 6.324, 0.0], [0.29, -4.217, 46.96]], "species": ["Rh", "Rh", "Rh", "Rh", "Ge", "Ge", "Ge", "Ge", "Rh", "Rh", "Rh", "Rh", "Ge", "Ge", "Rh", "Ge", "Rh", "Rh", "Rh", "Ge", "Rh", "Rh", "Rh", "Rh", "Te", "Te", "Cd", "Te", "Cd", "Te", "Cd", "Te", "Cd", "Se", "Cd", "Se", "Se", "Cd", "Te", "Te", "Cd", "Cd", "Te", "Cd", "Se", "Cd", "Se", "Cd", "Se", "Cd", "Cd", "Te", "Cd", "Te", "Cd", "Te", "Se", "Cd", "Se", "Cd", "Se", "Cd", "Cd", "Te", "Cd", "Te", "Cd", "Te", "Se", "Cd", "Se", "Cd", "Se", "Cd", "Cd", "Te", "Cd", "Te", "Cd", "Te", "Se", "Cd", "Se", "Cd", "Se", "Cd", "Cd", "Cd", "Te", "Cd", "Te", "Te", "Se", "Cd", "Se", "Se", "Cd", "Cd", "Cd", "Cd", "Te", "Cd", "Te", "Te", "Rh", "Rh", "Rh", "Rh", "Ge", "Ge", "Ge", "Ge", "Rh", "Rh", "Rh", "Rh", "Rh", "Rh", "Rh", "Rh", "Ge", "Ge", "Ge", "Ge", "Rh", "Rh", "Rh", "Rh", "Rh", "Rh", "Rh", "Rh", "Ge", "Ge", "Ge", "Ge", "Rh", "Rh", "Rh", "Rh", "Rh", "Rh", "Rh", "Rh", "Ge", "Ge", "Ge", "Ge", "Rh", "Rh", "Rh", "Rh", "Rh", "Rh", "Rh", "Rh", "Ge", "Ge", "Ge", "Ge", "Rh", "Rh", "Rh", "Rh", "Rh", "Rh", "Rh", "Rh", "Ge", "Ge", "Ge", "Ge", "Rh", "Rh", "Rh", "Rh", "Rh", "Rh", "Rh", "Rh", "Ge", "Ge", "Ge", "Ge", "Rh", "Rh", "Rh", "Rh"], "cartesian_positions_angstrom": [[1.282, 5.126, -18.653], [-0.959, 1.97, -18.647], [-3.2, 8.337, -18.589], [-5.495, 5.099, -18.548], [1.282, 2.736, -17.996], [-3.251, 5.947, -17.87], [-0.97, 9.082, -17.851], [3.443, 6.0, -17.744], [-5.76, 7.668, -17.619], [1.015, 7.685, -17.579], [-1.27, 4.559, -17.524], [-3.582, 10.991, -17.49], [-4.162, 8.946, -16.391], [-1.734, 2.473, -16.362], [2.687, 3.907, -16.347], [0.6, 5.63, -16.331], [-1.41, 7.104, -16.319], [0.727, 1.008, -16.324], [-3.797, 3.893, -16.244], [-6.301, 5.77, -16.217], [-4.065, 6.649, -15.516], [-2.087, 9.801, -15.328], [2.612, 6.611, -15.294], [0.016, 3.564, -15.12], [-0.077, 8.424, -14.473], [-2.134, 5.182, -14.479], [-4.361, 11.348, -14.419], [-6.894, 8.65, -14.309], [-5.349, 5.235, -13.571], [-3.482, 8.39, -13.502], [1.142, 5.546, -13.338], [-0.971, 1.764, -13.298], [-2.293, 3.444, -11.409], [-4.504, 11.186, -11.387], [2.355, 3.285, -11.261], [-4.668, 4.646, -11.136], [0.095, 4.798, -11.075], [-2.466, 9.551, -10.956], [-2.216, 1.733, -9.102], [-6.765, 7.894, -9.07], [-4.565, 12.568, -9.09], [-4.571, 6.18, -8.894], [-2.264, 7.766, -8.89], [0.148, 6.296, -8.864], [-4.528, 4.683, -6.709], [-2.316, 9.598, -6.725], [-4.526, 11.109, -6.813], [2.273, 3.244, -6.766], [0.031, 4.73, -6.719], [-2.229, 3.261, -6.741], [-4.501, 6.213, -4.5], [-2.25, 7.905, -4.5], [-4.501, 12.537, -4.5], [-6.751, 7.905, -4.5], [0.0, 6.213, -4.5], [2.25, 7.905, -4.5], [-4.501, 4.744, -2.25], [-2.25, 9.598, -2.25], [-4.501, 11.068, -2.25], [2.25, 3.273, -2.25], [0.0, 4.744, -2.25], [-2.25, 3.273, -2.25], [-4.501, 6.213, 0.0], [-2.25, 7.905, 0.0], [-4.501, 12.537, 0.0], [-6.751, 7.905, 0.0], [0.0, 6.213, 0.0], [2.25, 7.905, 0.0], [-4.501, 4.744, 2.25], [-2.25, 9.598, 2.25], [-4.501, 11.068, 2.25], [2.25, 3.273, 2.25], [0.0, 4.744, 2.25], [-2.25, 3.273, 2.25], [-4.501, 6.213, 4.5], [-2.25, 7.905, 4.5], [-4.501, 12.537, 4.5], [-6.751, 7.905, 4.5], [0.0, 6.213, 4.5], [2.25, 7.905, 4.5], [-4.522, 4.697, 6.71], [-2.287, 9.554, 6.807], [-4.509, 11.046, 6.72], [2.24, 3.161, 6.877], [-0.006, 4.722, 6.687], [-2.244, 3.286, 6.716], [-8.804, 6.449, 8.734], [-4.597, 6.306, 8.806], [2.203, 7.806, 8.87], [-0.09, 6.188, 8.942], [-2.288, 7.966, 9.188], [-6.654, 8.069, 9.289], [0.259, 4.231, 10.644], [-2.245, 3.453, 10.795], [-4.697, 11.388, 11.084], [-4.358, 4.916, 11.268], [-3.234, 9.166, 11.584], [2.044, 5.005, 12.476], [-3.468, 6.59, 13.166], [-3.523, 11.821, 13.353], [1.525, 8.117, 13.389], [-1.074, 10.024, 13.439], [-5.88, 8.33, 13.415], [-0.963, 5.028, 13.555], [-3.496, 9.086, 14.437], [0.996, 6.042, 14.837], [-5.841, 6.141, 14.922], [-1.296, 2.932, 14.98], [2.919, 4.783, 15.392], [0.594, 1.576, 15.429], [-1.698, 7.919, 15.455], [-3.907, 4.809, 15.49], [0.582, 8.699, 15.834], [-6.096, 8.74, 15.963], [-3.874, 11.832, 15.991], [-1.602, 5.545, 16.035], [-1.653, 10.231, 16.59], [-3.83, 7.125, 16.674], [0.665, 3.936, 16.698], [2.891, 7.085, 16.695], [-3.852, 9.473, 17.39], [0.673, 6.294, 17.446], [-6.07, 6.279, 17.45], [-1.58, 3.132, 17.476], [3.158, 4.536, 17.832], [0.928, 1.371, 17.827], [-3.625, 4.525, 17.843], [-1.325, 7.714, 17.84], [1.281, 8.235, 18.827], [-3.197, 11.38, 18.821], [-0.969, 5.075, 18.851], [-5.456, 8.227, 18.813], [3.77, 6.488, 19.15], [-0.755, 9.651, 19.178], [1.511, 3.325, 19.16], [-2.994, 6.496, 19.149], [-0.728, 2.529, 19.903], [-5.225, 5.697, 19.91], [1.524, 5.696, 19.899], [-2.985, 8.853, 19.9], [-7.462, 7.267, 20.603], [-2.968, 4.103, 20.616], [-5.214, 10.424, 20.6], [-0.713, 7.269, 20.617], [1.523, 8.063, 21.344], [-2.985, 11.229, 21.344], [-0.732, 4.902, 21.36], [-5.234, 8.066, 21.347], [3.537, 6.651, 21.65], [-0.971, 9.818, 21.666], [1.285, 3.492, 21.658], [-3.217, 6.655, 21.658], [-1.347, 2.956, 22.729], [-5.847, 6.123, 22.722], [0.908, 6.125, 22.727], [-3.597, 9.285, 22.72], [0.674, 1.551, 23.023], [-3.826, 4.711, 23.031], [2.923, 4.712, 23.026], [-1.576, 7.874, 23.035], [0.662, 8.669, 23.787], [-3.846, 11.835, 23.766], [-1.587, 5.505, 23.778], [-6.091, 8.669, 23.783], [2.91, 7.089, 24.476], [-1.585, 10.248, 24.463], [0.658, 3.93, 24.472], [-3.831, 7.084, 24.467], [-1.582, 3.128, 25.235], [-6.064, 6.304, 25.215], [0.68, 6.298, 25.233], [-3.835, 9.442, 25.213], [0.9, 1.382, 25.53], [-3.588, 4.556, 25.536], [3.154, 4.542, 25.533], [-1.35, 7.688, 25.537], [1.272, 8.241, 26.607], [-3.213, 11.401, 26.528], [-0.95, 5.067, 26.592], [-5.458, 8.225, 26.602], [3.765, 6.487, 26.906], [-0.74, 9.655, 26.856], [1.516, 3.324, 26.883], [-2.971, 6.477, 26.942], [-0.721, 2.518, 27.669], [-5.211, 5.691, 27.67], [1.537, 5.692, 27.673], [-2.966, 8.847, 27.631]]}, "structure_relaxed_in_r2scan": {"lattice_angstrom": [[4.501, 6.324, 0.0], [-9.002, 6.324, 0.0], [0.276, -4.203, 46.951]], "species": ["Rh", "Rh", "Rh", "Rh", "Ge", "Ge", "Ge", "Ge", "Rh", "Rh", "Rh", "Rh", "Ge", "Ge", "Rh", "Ge", "Rh", "Rh", "Rh", "Ge", "Rh", "Rh", "Rh", "Rh", "Te", "Te", "Cd", "Te", "Cd", "Te", "Cd", "Te", "Cd", "Se", "Cd", "Se", "Se", "Cd", "Te", "Te", "Cd", "Cd", "Te", "Cd", "Se", "Cd", "Se", "Cd", "Se", "Cd", "Cd", "Te", "Cd", "Te", "Cd", "Te", "Se", "Cd", "Se", "Cd", "Se", "Cd", "Cd", "Te", "Cd", "Te", "Cd", "Te", "Se", "Cd", "Se", "Cd", "Se", "Cd", "Cd", "Te", "Cd", "Te", "Cd", "Te", "Se", "Cd", "Se", "Cd", "Se", "Cd", "Cd", "Cd", "Te", "Cd", "Te", "Te", "Se", "Cd", "Se", "Se", "Cd", "Cd", "Cd", "Cd", "Te", "Cd", "Te", "Te", "Rh", "Rh", "Rh", "Rh", "Ge", "Ge", "Ge", "Ge", "Rh", "Rh", "Rh", "Rh", "Rh", "Rh", "Rh", "Rh", "Ge", "Ge", "Ge", "Ge", "Rh", "Rh", "Rh", "Rh", "Rh", "Rh", "Rh", "Rh", "Ge", "Ge", "Ge", "Ge", "Rh", "Rh", "Rh", "Rh", "Rh", "Rh", "Rh", "Rh", "Ge", "Ge", "Ge", "Ge", "Rh", "Rh", "Rh", "Rh", "Rh", "Rh", "Rh", "Rh", "Ge", "Ge", "Ge", "Ge", "Rh", "Rh", "Rh", "Rh", "Rh", "Rh", "Rh", "Rh", "Ge", "Ge", "Ge", "Ge", "Rh", "Rh", "Rh", "Rh", "Rh", "Rh", "Rh", "Rh", "Ge", "Ge", "Ge", "Ge", "Rh", "Rh", "Rh", "Rh"], "cartesian_positions_angstrom": [[1.292, 5.103, -18.63], [-0.972, 1.982, -18.657], [-3.204, 8.339, -18.587], [-5.491, 5.066, -18.521], [1.301, 2.699, -18.02], [-3.239, 5.938, -17.869], [-0.965, 9.048, -17.839], [3.467, 5.992, -17.746], [-5.732, 7.647, -17.658], [1.033, 7.663, -17.604], [-1.264, 4.548, -17.532], [-3.575, 10.961, -17.502], [-4.173, 8.937, -16.39], [-1.725, 2.45, -16.37], [2.674, 3.881, -16.356], [0.636, 5.602, -16.318], [-1.335, 7.064, -16.305], [0.73, 0.987, -16.369], [-3.772, 3.838, -16.235], [-6.306, 5.775, -16.224], [-4.044, 6.644, -15.554], [-2.113, 9.804, -15.306], [2.65, 6.589, -15.315], [-0.017, 3.561, -15.1], [-0.141, 8.468, -14.424], [-2.154, 5.151, -14.48], [-4.314, 11.359, -14.469], [-6.914, 8.744, -14.225], [-5.371, 5.295, -13.585], [-3.507, 8.332, -13.483], [1.146, 5.565, -13.35], [-0.994, 1.729, -13.292], [-2.311, 3.494, -11.48], [-4.514, 11.198, -11.332], [2.334, 3.321, -11.26], [-4.71, 4.646, -11.127], [0.086, 4.828, -11.062], [-2.488, 9.549, -10.967], [-2.225, 1.766, -9.128], [-6.771, 7.901, -9.074], [-4.584, 12.58, -9.066], [-4.586, 6.167, -8.901], [-2.278, 7.762, -8.888], [0.149, 6.305, -8.86], [-4.533, 4.686, -6.703], [-2.321, 9.603, -6.738], [-4.528, 11.115, -6.797], [2.272, 3.248, -6.777], [0.032, 4.734, -6.715], [-2.232, 3.269, -6.757], [-4.501, 6.213, -4.5], [-2.25, 7.905, -4.5], [-4.501, 12.537, -4.5], [-6.751, 7.905, -4.5], [0.0, 6.213, -4.5], [2.25, 7.905, -4.5], [-4.501, 4.744, -2.25], [-2.25, 9.598, -2.25], [-4.501, 11.068, -2.25], [2.25, 3.273, -2.25], [0.0, 4.744, -2.25], [-2.25, 3.273, -2.25], [-4.501, 6.213, 0.0], [-2.25, 7.905, 0.0], [-4.501, 12.537, 0.0], [-6.751, 7.905, 0.0], [0.0, 6.213, 0.0], [2.25, 7.905, 0.0], [-4.501, 4.744, 2.25], [-2.25, 9.598, 2.25], [-4.501, 11.068, 2.25], [2.25, 3.273, 2.25], [0.0, 4.744, 2.25], [-2.25, 3.273, 2.25], [-4.501, 6.213, 4.5], [-2.25, 7.905, 4.5], [-4.501, 12.537, 4.5], [-6.751, 7.905, 4.5], [0.0, 6.213, 4.5], [2.25, 7.905, 4.5], [-4.515, 4.697, 6.697], [-2.288, 9.569, 6.814], [-4.513, 11.045, 6.713], [2.241, 3.173, 6.886], [0.001, 4.723, 6.674], [-2.238, 3.298, 6.719], [-8.824, 6.434, 8.746], [-4.575, 6.284, 8.812], [2.201, 7.809, 8.855], [-0.093, 6.191, 8.936], [-2.285, 7.982, 9.187], [-6.645, 8.037, 9.258], [0.247, 4.21, 10.586], [-2.241, 3.449, 10.803], [-4.7, 11.406, 11.103], [-4.34, 4.914, 11.249], [-3.248, 9.177, 11.596], [1.995, 4.961, 12.441], [-3.476, 6.603, 13.183], [-3.482, 11.836, 13.364], [1.513, 8.12, 13.413], [-1.086, 10.042, 13.46], [-5.878, 8.318, 13.43], [-0.957, 5.029, 13.592], [-3.512, 9.108, 14.434], [1.028, 6.04, 14.842], [-5.818, 6.128, 14.951], [-1.322, 2.932, 15.017], [2.936, 4.771, 15.393], [0.58, 1.583, 15.437], [-1.712, 7.91, 15.445], [-3.89, 4.784, 15.494], [0.575, 8.673, 15.853], [-6.082, 8.722, 15.974], [-3.877, 11.853, 16.007], [-1.593, 5.542, 16.04], [-1.646, 10.215, 16.605], [-3.81, 7.106, 16.68], [0.684, 3.929, 16.698], [2.898, 7.076, 16.721], [-3.863, 9.474, 17.374], [0.666, 6.297, 17.441], [-6.084, 6.279, 17.464], [-1.577, 3.125, 17.501], [3.163, 4.539, 17.831], [0.92, 1.377, 17.84], [-3.628, 4.513, 17.849], [-1.328, 7.726, 17.839], [1.262, 8.236, 18.848], [-3.22, 11.383, 18.83], [-0.982, 5.087, 18.85], [-5.466, 8.238, 18.819], [3.756, 6.496, 19.159], [-0.77, 9.661, 19.178], [1.503, 3.332, 19.158], [-3.008, 6.498, 19.134], [-0.735, 2.536, 19.918], [-5.239, 5.702, 19.919], [1.515, 5.693, 19.909], [-2.991, 8.85, 19.914], [-7.487, 7.275, 20.604], [-2.987, 4.117, 20.62], [-5.237, 10.436, 20.606], [-0.738, 7.274, 20.622], [1.506, 8.071, 21.335], [-2.996, 11.235, 21.331], [-0.743, 4.909, 21.351], [-5.25, 8.07, 21.335], [3.513, 6.664, 21.666], [-0.994, 9.83, 21.672], [1.262, 3.503, 21.668], [-3.241, 6.665, 21.663], [-1.329, 2.941, 22.726], [-5.828, 6.108, 22.727], [0.932, 6.112, 22.726], [-3.58, 9.272, 22.714], [0.684, 1.54, 23.024], [-3.815, 4.698, 23.032], [2.934, 4.697, 23.024], [-1.567, 7.862, 23.039], [0.677, 8.656, 23.764], [-3.83, 11.823, 23.748], [-1.573, 5.493, 23.76], [-6.078, 8.655, 23.765], [2.916, 7.083, 24.477], [-1.576, 10.237, 24.458], [0.659, 3.924, 24.471], [-3.823, 7.078, 24.465], [-1.567, 3.106, 25.244], [-6.049, 6.291, 25.216], [0.698, 6.283, 25.239], [-3.822, 9.426, 25.213], [0.923, 1.365, 25.518], [-3.558, 4.536, 25.522], [3.179, 4.526, 25.515], [-1.325, 7.668, 25.526], [1.246, 8.253, 26.605], [-3.228, 11.409, 26.511], [-0.959, 5.069, 26.59], [-5.476, 8.235, 26.601], [3.768, 6.486, 26.904], [-0.751, 9.66, 26.83], [1.504, 3.328, 26.866], [-2.964, 6.473, 26.933], [-0.732, 2.517, 27.66], [-5.216, 5.697, 27.631], [1.535, 5.699, 27.649], [-2.971, 8.842, 27.611]]}}, {"contact_face": "(010)", "contact_strains_percent": [2.5, 0.1], "area_angstrom2": 85.4, "formula": "Cd39Ge28Rh56Se19Te21", "electron_barrier_eV": -0.23, "hole_barrier_eV": 1.33, "interface_energy_J_per_m2": 1.11, "rough_electron_barriers_at_the_semiconductors_upper_and_lower_faces_from_the_field_in_its_middle_eV": [-0.18, -0.28], "k_mesh": [4, 2, 1], "largest_force_eV_per_angstrom": 0.06, "relaxation_settled": true, "thickest_mixed_layer_angstrom": 0.0, "contact_atoms": 84, "contact_atoms_over_3.6_angstrom_from_the_semiconductors": 60, "structure_from_the_learned_potential": {"lattice_angstrom": [[4.501, 6.324, 0.0], [-9.002, 6.324, 0.0], [0.16, -1.209, 43.64]], "species": ["Rh", "Rh", "Rh", "Rh", "Rh", "Rh", "Rh", "Ge", "Rh", "Ge", "Ge", "Ge", "Ge", "Ge", "Rh", "Ge", "Ge", "Rh", "Rh", "Rh", "Rh", "Rh", "Rh", "Rh", "Te", "Te", "Te", "Cd", "Cd", "Cd", "Se", "Cd", "Se", "Se", "Se", "Cd", "Cd", "Te", "Te", "Te", "Cd", "Cd", "Cd", "Se", "Cd", "Se", "Cd", "Se", "Cd", "Cd", "Te", "Cd", "Te", "Cd", "Te", "Se", "Cd", "Se", "Cd", "Se", "Cd", "Cd", "Te", "Cd", "Te", "Cd", "Te", "Se", "Cd", "Se", "Cd", "Se", "Cd", "Cd", "Te", "Cd", "Te", "Cd", "Te", "Se", "Cd", "Se", "Cd", "Se", "Cd", "Cd", "Cd", "Cd", "Te", "Te", "Te", "Cd", "Se", "Se", "Cd", "Se", "Cd", "Te", "Cd", "Cd", "Cd", "Te", "Te", "Rh", "Rh", "Rh", "Rh", "Rh", "Rh", "Ge", "Rh", "Rh", "Ge", "Ge", "Ge", "Ge", "Ge", "Ge", "Rh", "Ge", "Rh", "Rh", "Rh", "Rh", "Rh", "Rh", "Rh", "Rh", "Rh", "Rh", "Rh", "Rh", "Rh", "Rh", "Rh", "Ge", "Ge", "Ge", "Ge", "Rh", "Rh", "Rh", "Rh", "Ge", "Ge", "Rh", "Rh", "Ge", "Ge", "Rh", "Rh", "Rh", "Rh", "Rh", "Rh", "Rh", "Rh", "Rh", "Rh", "Ge", "Ge", "Ge", "Ge"], "cartesian_positions_angstrom": [[0.345, 3.222, -18.036], [-7.158, 5.826, -18.014], [-4.902, 10.253, -17.991], [-0.328, 7.13, -17.954], [-0.75, 0.535, -17.965], [-2.597, 2.706, -17.948], [-5.278, 3.697, -17.928], [-2.116, 5.317, -17.923], [-4.264, 6.56, -17.891], [-2.989, 8.685, -17.888], [1.491, 5.493, -17.836], [-6.506, 8.34, -17.81], [-5.65, 5.593, -16.093], [-0.941, 2.513, -16.069], [-0.556, 4.898, -16.048], [0.052, 8.622, -15.989], [-4.87, 11.712, -15.981], [-2.913, 10.275, -15.96], [2.149, 3.984, -15.92], [-3.478, 4.522, -15.921], [-7.944, 7.45, -15.863], [1.904, 7.072, -15.863], [-2.093, 7.466, -15.798], [-5.09, 7.945, -15.416], [-1.998, 5.508, -14.036], [-3.115, 8.847, -13.882], [-6.92, 8.705, -13.772], [0.978, 5.355, -13.748], [-4.886, 5.933, -13.529], [-0.009, 0.219, -13.395], [2.127, 7.705, -13.263], [-2.25, 3.291, -11.399], [-4.599, 4.728, -11.242], [-4.452, 11.283, -11.22], [0.076, 4.668, -11.203], [-2.355, 9.647, -11.148], [2.388, 3.427, -10.99], [-2.285, 1.676, -9.056], [-2.243, 7.843, -9.062], [-6.69, 7.901, -8.96], [0.073, 6.201, -9.007], [-4.495, 6.165, -8.938], [4.465, 6.355, -8.897], [-4.515, 4.702, -6.733], [-2.268, 9.547, -6.775], [-4.488, 11.081, -6.763], [2.259, 3.305, -6.705], [0.005, 4.754, -6.757], [-2.237, 3.266, -6.734], [-4.501, 6.213, -4.5], [-2.25, 7.905, -4.5], [-4.501, 12.537, -4.5], [-6.751, 7.905, -4.5], [0.0, 6.213, -4.5], [2.25, 7.905, -4.5], [-4.501, 4.744, -2.25], [-2.25, 9.598, -2.25], [-4.501, 11.068, -2.25], [2.25, 3.273, -2.25], [0.0, 4.744, -2.25], [-2.25, 3.273, -2.25], [-4.501, 6.213, 0.0], [-2.25, 7.905, 0.0], [-4.501, 12.537, 0.0], [-6.751, 7.905, 0.0], [0.0, 6.213, 0.0], [2.25, 7.905, 0.0], [-4.501, 4.744, 2.25], [-2.25, 9.598, 2.25], [-4.501, 11.068, 2.25], [2.25, 3.273, 2.25], [0.0, 4.744, 2.25], [-2.25, 3.273, 2.25], [-4.501, 6.213, 4.5], [-2.25, 7.905, 4.5], [-4.501, 12.537, 4.5], [-6.751, 7.905, 4.5], [0.0, 6.213, 4.5], [2.25, 7.905, 4.5], [-4.496, 4.728, 6.741], [-2.258, 9.582, 6.75], [-4.522, 11.038, 6.753], [2.233, 3.231, 6.776], [0.017, 4.762, 6.747], [-2.225, 3.294, 6.714], [0.041, 6.37, 8.878], [-4.493, 6.249, 8.931], [-4.524, 12.454, 9.01], [-6.786, 7.843, 9.037], [-2.17, 1.626, 8.992], [-2.268, 7.954, 9.059], [-2.15, 3.57, 10.961], [0.195, 4.842, 11.085], [-4.531, 4.754, 11.186], [-6.762, 9.437, 11.326], [-4.588, 11.035, 11.318], [-2.283, 9.645, 11.33], [-2.11, 7.772, 13.489], [3.641, 5.857, 13.577], [-3.852, 5.421, 13.654], [0.31, 5.415, 13.683], [-6.615, 7.64, 13.709], [-1.774, 2.842, 13.72], [-7.765, 6.25, 15.647], [-4.936, 6.976, 15.694], [-3.36, 3.4, 15.705], [-2.699, 9.041, 15.715], [-2.009, 6.225, 15.733], [1.998, 5.753, 15.768], [-4.639, 10.472, 15.792], [-0.406, 3.744, 15.791], [-6.704, 9.177, 15.804], [-5.52, 4.507, 15.826], [0.232, 7.437, 15.872], [-0.779, 1.246, 15.942], [-2.85, 7.472, 17.679], [-6.404, 7.147, 17.71], [-1.942, 4.071, 17.694], [2.064, 7.83, 17.735], [1.648, 4.281, 17.763], [-0.62, 8.824, 17.744], [-4.084, 5.272, 17.737], [3.931, 5.631, 17.796], [-0.188, 5.879, 17.772], [-2.482, 10.938, 17.806], [-4.723, 9.059, 17.809], [0.476, 2.043, 17.861], [-4.872, 7.047, 19.752], [-0.376, 3.879, 19.756], [-6.688, 9.227, 19.783], [-2.202, 6.053, 19.726], [-2.575, 8.891, 19.739], [1.911, 5.77, 19.744], [-7.702, 6.457, 19.77], [-3.207, 3.298, 19.723], [-4.427, 10.556, 19.776], [0.043, 7.411, 19.734], [-5.382, 4.491, 19.738], [-0.908, 1.313, 19.776], [-4.079, 5.222, 21.732], [0.412, 2.071, 21.734], [-4.695, 9.085, 21.738], [-0.227, 5.934, 21.729], [-2.86, 7.425, 21.725], [1.632, 4.302, 21.735], [-0.594, 8.804, 21.728], [3.908, 5.647, 21.738], [-6.401, 7.218, 21.734], [-1.907, 4.043, 21.734], [-2.423, 10.941, 21.729], [2.047, 7.8, 21.744], [-4.873, 7.058, 23.703], [-0.365, 3.883, 23.723], [-6.7, 9.233, 23.7], [-2.194, 6.052, 23.732], [-2.585, 8.894, 23.706], [1.917, 5.744, 23.738], [-7.688, 6.462, 23.705], [-3.223, 3.312, 23.732], [-4.441, 10.56, 23.706], [0.064, 7.408, 23.712], [-5.384, 4.501, 23.732], [-0.898, 1.314, 23.696]]}, "structure_relaxed_in_r2scan": {"lattice_angstrom": [[4.501, 6.324, 0.0], [-9.002, 6.324, 0.0], [0.175, -1.265, 43.614]], "species": ["Rh", "Rh", "Rh", "Rh", "Rh", "Rh", "Rh", "Ge", "Rh", "Ge", "Ge", "Ge", "Ge", "Ge", "Rh", "Ge", "Ge", "Rh", "Rh", "Rh", "Rh", "Rh", "Rh", "Rh", "Te", "Te", "Te", "Cd", "Cd", "Cd", "Se", "Cd", "Se", "Se", "Se", "Cd", "Cd", "Te", "Te", "Te", "Cd", "Cd", "Cd", "Se", "Cd", "Se", "Cd", "Se", "Cd", "Cd", "Te", "Cd", "Te", "Cd", "Te", "Se", "Cd", "Se", "Cd", "Se", "Cd", "Cd", "Te", "Cd", "Te", "Cd", "Te", "Se", "Cd", "Se", "Cd", "Se", "Cd", "Cd", "Te", "Cd", "Te", "Cd", "Te", "Se", "Cd", "Se", "Cd", "Se", "Cd", "Cd", "Cd", "Cd", "Te", "Te", "Te", "Cd", "Se", "Se", "Cd", "Se", "Cd", "Te", "Cd", "Cd", "Cd", "Te", "Te", "Rh", "Rh", "Rh", "Rh", "Rh", "Rh", "Ge", "Rh", "Rh", "Ge", "Ge", "Ge", "Ge", "Ge", "Ge", "Rh", "Ge", "Rh", "Rh", "Rh", "Rh", "Rh", "Rh", "Rh", "Rh", "Rh", "Rh", "Rh", "Rh", "Rh", "Rh", "Rh", "Ge", "Ge", "Ge", "Ge", "Rh", "Rh", "Rh", "Rh", "Ge", "Ge", "Rh", "Rh", "Ge", "Ge", "Rh", "Rh", "Rh", "Rh", "Rh", "Rh", "Rh", "Rh", "Rh", "Rh", "Ge", "Ge", "Ge", "Ge"], "cartesian_positions_angstrom": [[0.321, 3.239, -18.093], [-7.186, 5.864, -18.077], [-4.888, 10.295, -18.016], [-0.294, 7.186, -17.923], [-0.77, 0.562, -17.968], [-2.58, 2.776, -17.88], [-5.32, 3.731, -17.865], [-2.125, 5.434, -17.892], [-4.303, 6.613, -17.914], [-3.011, 8.745, -17.836], [1.459, 5.5, -17.836], [-6.51, 8.366, -17.837], [-5.698, 5.673, -16.113], [-0.873, 2.461, -16.079], [-0.558, 4.844, -16.076], [0.127, 8.726, -15.932], [-5.046, 11.738, -16.0], [-3.015, 10.459, -15.889], [2.109, 3.885, -15.97], [-3.516, 4.676, -15.91], [-7.88, 7.3, -15.841], [1.919, 7.058, -15.843], [-2.047, 7.631, -15.801], [-5.053, 7.958, -15.379], [-1.939, 5.621, -14.084], [-3.109, 8.908, -13.877], [-6.892, 8.633, -13.747], [0.996, 5.233, -13.792], [-4.83, 5.914, -13.54], [0.09, 0.157, -13.335], [2.177, 7.569, -13.252], [-2.241, 3.264, -11.52], [-4.59, 4.67, -11.234], [-4.452, 11.22, -11.142], [0.065, 4.64, -11.189], [-2.347, 9.594, -11.135], [2.371, 3.38, -10.996], [-2.289, 1.682, -9.095], [-2.247, 7.798, -9.026], [-6.686, 7.862, -8.935], [0.085, 6.171, -9.023], [-4.496, 6.104, -8.961], [4.445, 6.343, -8.895], [-4.512, 4.687, -6.714], [-2.27, 9.55, -6.789], [-4.49, 11.076, -6.746], [2.258, 3.3, -6.725], [0.007, 4.748, -6.742], [-2.233, 3.252, -6.769], [-4.501, 6.213, -4.5], [-2.25, 7.905, -4.5], [-4.501, 12.537, -4.5], [-6.751, 7.905, -4.5], [0.0, 6.213, -4.5], [2.25, 7.905, -4.5], [-4.501, 4.744, -2.25], [-2.25, 9.598, -2.25], [-4.501, 11.068, -2.25], [2.25, 3.273, -2.25], [0.0, 4.744, -2.25], [-2.25, 3.273, -2.25], [-4.501, 6.213, 0.0], [-2.25, 7.905, 0.0], [-4.501, 12.537, 0.0], [-6.751, 7.905, 0.0], [0.0, 6.213, 0.0], [2.25, 7.905, 0.0], [-4.501, 4.744, 2.25], [-2.25, 9.598, 2.25], [-4.501, 11.068, 2.25], [2.25, 3.273, 2.25], [0.0, 4.744, 2.25], [-2.25, 3.273, 2.25], [-4.501, 6.213, 4.5], [-2.25, 7.905, 4.5], [-4.501, 12.537, 4.5], [-6.751, 7.905, 4.5], [0.0, 6.213, 4.5], [2.25, 7.905, 4.5], [-4.49, 4.737, 6.73], [-2.248, 9.596, 6.756], [-4.515, 11.042, 6.74], [2.237, 3.246, 6.782], [0.026, 4.773, 6.739], [-2.219, 3.304, 6.725], [0.067, 6.362, 8.895], [-4.487, 6.256, 8.936], [-4.524, 12.45, 9.013], [-6.784, 7.848, 9.021], [-2.156, 1.65, 8.994], [-2.247, 7.951, 9.038], [-2.116, 3.61, 10.984], [0.231, 4.858, 11.094], [-4.507, 4.778, 11.166], [-6.737, 9.423, 11.352], [-4.588, 11.048, 11.295], [-2.252, 9.688, 11.286], [-2.454, 7.906, 13.498], [3.704, 6.05, 13.526], [-3.777, 5.347, 13.692], [0.32, 5.354, 13.738], [-6.653, 7.603, 13.711], [-1.808, 2.734, 13.694], [-7.743, 6.105, 15.63], [-4.914, 6.966, 15.688], [-3.358, 3.432, 15.686], [-2.771, 9.195, 15.723], [-1.852, 6.378, 15.582], [2.087, 5.687, 15.779], [-4.806, 10.456, 15.771], [-0.442, 3.676, 15.76], [-6.773, 9.046, 15.865], [-5.513, 4.53, 15.839], [0.339, 7.456, 15.841], [-0.7, 1.206, 16.014], [-2.854, 7.46, 17.588], [-6.407, 7.12, 17.708], [-1.944, 4.085, 17.668], [2.065, 7.821, 17.721], [1.636, 4.253, 17.783], [-0.633, 8.826, 17.714], [-4.078, 5.278, 17.772], [3.924, 5.599, 17.844], [-0.189, 5.858, 17.735], [-2.477, 10.943, 17.859], [-4.752, 9.05, 17.825], [0.452, 2.038, 17.943], [-4.867, 7.042, 19.754], [-0.399, 3.908, 19.762], [-6.682, 9.214, 19.8], [-2.207, 6.046, 19.695], [-2.568, 8.849, 19.7], [1.845, 5.764, 19.761], [-7.703, 6.467, 19.796], [-3.197, 3.28, 19.706], [-4.396, 10.537, 19.779], [0.0, 7.404, 19.691], [-5.37, 4.477, 19.741], [-0.941, 1.272, 19.792], [-4.05, 5.21, 21.72], [0.399, 2.088, 21.725], [-4.67, 9.071, 21.728], [-0.252, 5.944, 21.734], [-2.829, 7.404, 21.71], [1.622, 4.298, 21.738], [-0.585, 8.798, 21.707], [3.884, 5.638, 21.716], [-6.392, 7.225, 21.724], [-1.903, 4.006, 21.744], [-2.424, 10.916, 21.703], [2.032, 7.801, 21.744], [-4.864, 7.047, 23.675], [-0.366, 3.895, 23.719], [-6.69, 9.218, 23.688], [-2.183, 6.052, 23.754], [-2.573, 8.863, 23.695], [1.9, 5.755, 23.722], [-7.69, 6.45, 23.651], [-3.223, 3.309, 23.757], [-4.431, 10.555, 23.672], [0.054, 7.423, 23.738], [-5.381, 4.484, 23.692], [-0.92, 1.288, 23.674]]}}], "notes_on_the_results": {"notes": ["at electron barriers under 0.14 eV the Fermi level is inside r²SCAN's own conduction band, whose electrons may hold the barrier up", "the search could add or remove atoms at the chemical potentials given, as if from a reservoir, and the interface energy includes what that gained; had the two crystals been their only source, with pure elements left over or the alloy's proportions shifted, the same cells would give 1.11 J/m², or less if those elements reacted in turn"]}, "run_times": ["structure search with the learned potential PET-MAD, 2 runs (163 to 188 atoms): 849 to 911 s each on 16 vCPUs (AMD EPYC).", "r²SCAN relaxation in our DFT code (188 atoms): 252 s on 60 vCPUs (Intel Xeon).", "r²SCAN single point in our DFT code (188 atoms): 481 s on 60 vCPUs (AMD EPYC).", "r²SCAN relaxation in our DFT code (163 atoms): 626 s on 16 vCPUs (AMD EPYC).", "r²SCAN single point in our DFT code (163 atoms): 137 s on 60 vCPUs (Intel Xeon)."]}